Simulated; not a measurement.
{"series": "Reduction of Mo(VI) with 2 × L, at a net charge of −1, to Mo(V), with no proton", "what_changes": "the ligand L", "about": "These values are gathered from the members' own records, and the series may have further members that aren't given here. A pair of members is compared in the methods that have both. The methods disagree on it if two put it in opposite orders, each by more than any stated margin, and it's otherwise too close to tell if one is within that margin. Signs are counted likewise. A percentage is null where the mean size is within the margin. Agreement between methods doesn't show that they're right.", "quantities": [{"quantity": "standard potential against the hydrogen electrode, in V, with 12 outer waters", "methods_and_checks": ["Single points in def2-TZVPD and SMD water, with any CCSD(T) in a local approximation (DLPNO) and near its basis limit, on B3LYP-D4's structures and vibrations of the lowest forms that a learned potential proposed, at 25 °C. Any CCSD(T) has ωB97M-V's outer waters. All methods share their arrangements, which scatter by about 6 kJ/mol a solute, so small differences between members may be chance. Against 76 potentials that were measured, or follow from measured constants, ωB97M-V's values with 12 outer waters were 0.20 V off on average (34% of their mean size), with a mean error of +0.12. The other methods' average misses were: PBE0-D3(BJ) 0.19, r²SCAN-D4 0.31, CCSD(T) 0.08 (on 12). Between like-charged cases that differ only in the ion or the ligand, the 104 changes were off by 35% of their measured mean size, and 96% of the 83 of 0.2 V or more had the right sign. Within one oxidation state, the 46 changes were off by 14% of their measured mean size, and 100% of the 35 of 0.2 V or more had the right sign. The check of ωB97M-V, whose marks were 0.3 V, 50% and 85%, was passed."], "members": [{"member": "chloride", "note": "[MoO₂Cl₂(OH)(H₂O)]⁻ + e⁻ ⇌ [MoOCl₂(OH)₃]²⁻.", "ωB97M-V": 0.15, "PBE0-D3(BJ)": 0.04, "r²SCAN-D4": -0.26}, {"member": "fluoride", "note": "[MoO₂F₂(OH)(H₂O)]⁻ + e⁻ ⇌ [MoOF₂(OH)₃]²⁻.", "ωB97M-V": 0.03, "PBE0-D3(BJ)": -0.04, "r²SCAN-D4": -0.35}], "agreement": {"margin": 0.05, "all methods": {"on_each_member's_sign": {"agree": 0, "disagree": 1, "too_close_to_tell": 1}, "on_each_pair's_order": {"agree": 1, "disagree": 0}}, "PBE0-D3(BJ) against ωB97M-V": {"on_each_member's_sign": {"agree": 0, "disagree": 0, "too_close_to_tell": 2}, "on_each_pair's_order": {"agree": 1, "disagree": 0}, "mean_difference": -0.09, "mean_absolute_difference_as_percent_of_the_mean_size": 100.0, "mean_absolute_difference_in_changes_between_members_as_percent_of_their_mean_size": 33.3}, "r²SCAN-D4 against ωB97M-V": {"on_each_member's_sign": {"agree": 0, "disagree": 1, "too_close_to_tell": 1}, "on_each_pair's_order": {"agree": 1, "disagree": 0}, "mean_difference": -0.395, "mean_absolute_difference_as_percent_of_the_mean_size": 438.9, "mean_absolute_difference_in_changes_between_members_as_percent_of_their_mean_size": 25.0}}}, {"quantity": "standard potential against the hydrogen electrode, in V, with no outer waters", "methods_and_checks": ["Single points in def2-TZVPD and SMD water, with any CCSD(T) in a local approximation (DLPNO) and near its basis limit, on B3LYP-D4's structures and vibrations of the lowest forms that a learned potential proposed, at 25 °C. Each species' form was chosen by ωB97M-V, allowing for outer waters, and so needn't be its lowest without them, or in another method. Against 76 potentials that were measured, or follow from measured constants, ωB97M-V's values with no outer waters were 0.47 V off on average (83% of their mean size), with a mean error of +0.43. The other methods' average misses were: PBE0-D3(BJ) 0.36, r²SCAN-D4 0.27, LC-ωPBE-D3(BJ) 0.44, CCSD(T) 0.29 (on 12). Between like-charged cases that differ only in the ion or the ligand, the 104 changes were off by 29% of their measured mean size, and 99% of the 83 of 0.2 V or more had the right sign. Within one oxidation state, the 46 changes were off by 18% of their measured mean size, and 100% of the 35 of 0.2 V or more had the right sign. The check of ωB97M-V, whose marks were 0.3 V, 50% and 85%, was missed."], "members": [{"member": "chloride", "note": "[MoO₂Cl₂(OH)(H₂O)]⁻ + e⁻ ⇌ [MoOCl₂(OH)₃]²⁻.", "ωB97M-V": -0.18, "PBE0-D3(BJ)": -0.47, "r²SCAN-D4": -0.71, "LC-ωPBE-D3(BJ)": -0.28}, {"member": "fluoride", "note": "[MoO₂F₂(OH)]⁻ + H₂O + e⁻ ⇌ [MoOF₂(OH)₃]²⁻.", "ωB97M-V": -0.47, "PBE0-D3(BJ)": -0.85, "r²SCAN-D4": -1.06, "LC-ωPBE-D3(BJ)": -0.6}], "agreement": {"margin": 0.05, "all methods": {"on_each_member's_sign": {"agree": 2, "disagree": 0}, "on_each_pair's_order": {"agree": 1, "disagree": 0}}, "PBE0-D3(BJ) against ωB97M-V": {"on_each_member's_sign": {"agree": 2, "disagree": 0}, "on_each_pair's_order": {"agree": 1, "disagree": 0}, "mean_difference": -0.335, "mean_absolute_difference_as_percent_of_the_mean_size": 103.1, "mean_absolute_difference_in_changes_between_members_as_percent_of_their_mean_size": 31.0}, "r²SCAN-D4 against ωB97M-V": {"on_each_member's_sign": {"agree": 2, "disagree": 0}, "on_each_pair's_order": {"agree": 1, "disagree": 0}, "mean_difference": -0.56, "mean_absolute_difference_as_percent_of_the_mean_size": 172.3, "mean_absolute_difference_in_changes_between_members_as_percent_of_their_mean_size": 20.7}, "LC-ωPBE-D3(BJ) against ωB97M-V": {"on_each_member's_sign": {"agree": 2, "disagree": 0}, "on_each_pair's_order": {"agree": 1, "disagree": 0}, "mean_difference": -0.115, "mean_absolute_difference_as_percent_of_the_mean_size": 35.4, "mean_absolute_difference_in_changes_between_members_as_percent_of_their_mean_size": 10.3}}}]}